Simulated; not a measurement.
{"property": "adsorption energy", "adsorbate": "HCl", "adsorbate_name": "hydrogen chloride", "adsorbate_formula": "HCl", "surface": "bare β-Ga₂O₃(010)", "series": ["Adsorption of the hydrides of Si, P, S and Cl on bare β-Ga₂O₃(010), changing the element", "Adsorption of the hydrogen halides on bare β-Ga₂O₃(010), changing the halogen", "Adsorption of chlorinating gases on bare β-Ga₂O₃(010), changing the gas", "Adsorption of HCl on bare oxides, changing the oxide", "Adsorption of HCl on β-Ga₂O₃(010), changing how the surface is ended"], "definition": "The energy of the slab with one adsorbate, less those of the relaxed clean slab and the free adsorbate, so that a negative one means binding. It has no zero-point, thermal or spin–orbit term.", "method": "Plane-wave PAW DFT, with a dipole correction and Gaussian smearing of 0.01 eV, extrapolated to none. r²SCAN+rVV10 relaxed the slabs at a cutoff of 570 eV with the Γ point. rev-vdW-DF2, RPBE-D3, HSE06-D3 and ωB97M-V are self-consistent single points on those structures, at 510 eV (570 for ωB97M-V). D3 is the dftd3 library's, with zero damping for RPBE and Becke–Johnson damping for HSE06. The free adsorbate is in a box, at Γ. The DFT code's cutoffs are the middle of a smooth edge, and its single points have its search for lower electronic states. The slab's runs have no spin, and that with the adsorbate was tested for a magnetic state.", "slab": "The slab was cut from the bulk crystal, with 6 planes, of which the lowest 2 are held. Its back is bare and relaxed. Its cell has 48 Ga and 72 O, and one adsorbate on one side, which is 0.73 per nm².", "search": "The learned potential PET-MAD with D3 proposed poses from 80 starts and 24 further moves, and a second search proposed other sites for a product. DFT took a few steps in 16 trials, and went on to relax 10. The search was for the whole molecule, and didn't look for its reactions, whose products may lie much lower. Starts were put in contact, so a barrier may lie between the gas and a structure here.", "known_errors": "Against 25 measured energies of small molecules on bare MgO, TiO₂ and ZnO, r²SCAN+rVV10 passed our check. It missed them by 0.12 eV on average (20% of their mean), always binding too strongly, and changes between like cases by 0.08 eV (23%). The other methods' errors in the energies were 9% in rev-vdW-DF2, 17% in RPBE-D3, 24% in HSE06-D3 and 19% in ωB97M-V. None of those adsorbates had Cl, so this case counts as unchecked. In 76 adsorptions of molecules on silicon and, less often, its oxide and nitride, mostly weak ones, the mean differences from our values corrected to CCSD(T) were 8% (0.05 eV) for r²SCAN+rVV10, 10% for rev-vdW-DF2, 12% for ωB97M-V, 15% for RPBE-D3 and 17% for HSE06-D3. In 70 random cases, two searches that were at least as thorough as this one differed by over 0.05 eV in five (by up to 1.2 eV, or about 50%), and in a sixth only one of them found a minimum with the molecule whole. So a lower structure is missed in a few per cent or more. In 25 cases, 1.3 to 2 times the area moved the energy by 0.02 eV on average (1%), and 0.19 at most. In 27 cases on nine crystalline faces, a slab half as thick again moved it by 0.01 eV on average (1%) and 0.08 at most, but on rutile TiO₂(110) the thickness moved it by up to 0.3 eV (12%).", "notes": ["The energies here count from a higher, metastable form."], "adsorption_energy_eV": {"r²SCAN+rVV10": -0.39, "rev-vdW-DF2": -0.29, "RPBE-D3": -0.21, "HSE06-D3": -0.33, "ωB97M-V": -0.35}, "agreement": "The 5 functionals agree on the sign. They span 0.18 eV, or 46% of r²SCAN+rVV10's value.", "lower_product_from_another_start": {"about": "So in r²SCAN+rVV10 the whole adsorbate is at best metastable. The barrier to this wasn't calculated and may be high, and other products may lie lower.", "binding": "It is split into Cl (bonded to the surface's Ga) and H (bonded to the surface's O). Within the adsorbate 1 Cl–H bond opened. Within the slab 2 Ga–O bonds opened and 2 Ga–O bonds formed.", "energy_from_the_same_zero_eV": {"r²SCAN+rVV10": -2.92, "rev-vdW-DF2": -2.74, "RPBE-D3": -2.75, "HSE06-D3": -3.03, "ωB97M-V": -2.95}}, "in_r²SCAN+rVV10": {"geometry": {"about": "A bond here is a distance within 0.4 Å of the sum of two covalent radii, or 0.3 Å with H, and a partial one within about 0.7 Å.", "binding": "Its Cl is near enough to the surface's Ga for a long or partial bond.", "bonds_to_the_surface": {"adsorbate Cl to surface Ga (which had bonds to 4 O)": {"ang": [2.72], "bond_index_ICOBI": [0.25]}}, "height_of_its_lowest_Cl_over_the_outermost_O_ang": 2.02, "its_most_changed_bonds_free_and_adsorbed_ang": {"Cl–H": [[1.278, 1.285]]}, "largest_move_in_the_slab_but_for_H_ang": {"O": 0.07}, "shortest_distance_to_its_periodic_images_ang": 11.18}, "parts_of_the_energy_eV": {"straining_the_slab": 0.06, "straining_the_adsorbate": 0.0, "joining_the_two_in_those_shapes": -0.45}, "rVV10's_term_within_the_whole_eV": -0.14, "bader_charges_e": {"net_on_the_adsorbate's_atoms": 0.05, "at_its_closest_bonds_before_and_after": {"adsorbate Cl": [-0.29, -0.24], "surface Ga (which had bonds to 4 O)": [1.92, 1.92]}}, "dipole_of_the_free_adsorbate_debye": 1.12, "shift_of_the_vacuum_level_on_adsorption_eV": -0.37, "vibrations": {"about": "Harmonic and unscaled. The slab is fixed. Modes against the surface are rough, and those under 100 cm⁻¹ aren't listed.", "free_per_cm": [2974], "adsorbed_per_cm": [2915, 421, 193, 111], "change_of_zero_point_energy_on_adsorption_eV": 0.05}, "structure": {"about": "In Å, from the slab's nearest atom, with z along the outward normal.", "cell_ang": [[11.595, 0.0, 0.0], [-2.913, 11.854, 0.0], [0.0, 0.0, 25.0]], "adsorbate": ["Cl -1.37 -0.05 2.35", "H -0.89 1.01 2.89"], "nearest_atoms_of_the_slab": ["Ga 0.00 0.00 0.00", "O 0.12 1.88 0.28", "O 0.12 -1.76 0.30", "O -2.82 -1.87 0.34", "Ga -1.43 2.69 -0.05", "O -3.05 2.24 0.35", "O -1.32 0.21 -1.35", "Ga -2.85 -0.82 -1.14", "Ga -2.80 -3.60 -0.07", "O 2.75 2.19 0.36"]}}, "orbital_levels_from_the_vacuum_eV": {"about": "A thin slab's edges differ from a thick crystal's, and may be those of either face. An empty level within 1.2 eV of the vacuum is left out.", "r²SCAN+rVV10": {"clean_slab_over_the_whole_zone": {"highest_filled": -6.41, "lowest_empty": -4.49}, "free_adsorbate": {"highest_filled": -8.34}, "with_the_adsorbate_on_the_mesh": {"highest_filled": -6.04, "lowest_empty": -4.11, "shares_of_those_on_the_adsorbate": [0.0, 0.01]}}, "HSE06": {"clean_slab_over_the_whole_zone": {"highest_filled": -7.19, "lowest_empty": -4.08}, "free_adsorbate": {"highest_filled": -9.09}, "with_the_adsorbate_on_the_mesh": {"highest_filled": -6.83, "lowest_empty": -3.71, "shares_of_those_on_the_adsorbate": [0.0, 0.01]}}}, "runs_below": "They are those on the slab with its adsorbate, and any that ran out of memory. The references' had like inputs, and are left out with their warnings. The first steps were stopped after six on purpose, which the DFT code can call a failure.", "run_times": ["search for poses with the learned potential PET-MAD-S 1.6.0 and D3 (122 atoms): 549 s on 16 vCPUs (AMD EPYC).", "r²SCAN+rVV10 first steps from several poses in the DFT code, 5 runs (122 atoms): 181 to 302 s each on 8 vCPUs (AMD EPYC).", "r²SCAN+rVV10 relaxation, 8 runs (122 atoms): 103 to 355 s each on 8 vCPUs (AMD EPYC).", "relaxations with a learned potential, and not DFT (122 atoms): 33 s on one shared H100.", "r²SCAN+rVV10 forces at displaced structures, for vibrations, in the DFT code (122 atoms): 333 s on 8 vCPUs (AMD EPYC).", "r²SCAN+rVV10 single point, 2 runs (122 atoms): 112 to 207 s each on 8 vCPUs (AMD EPYC).", "rev-vdW-DF2 and RPBE single points, 2 runs (122 atoms): 50 to 58 s each on 8 vCPUs (AMD EPYC).", "HSE06 single point, 2 runs (122 atoms): 14 to 19 s each on one H200.", "ωB97M-V single point, 2 runs (122 atoms): 20 to 23 s each on one H200."]}